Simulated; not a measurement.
{"formula": "Tl2Tb2HfSe6", "space_group": "C2/m", "property": "effective masses", "method": {"name": "r²SCAN+rVV10 without spin–orbit coupling or phonons, as the bare bands' conductivity masses, averaged over each edge's carriers at 300 K", "program": "Our DFT code and BoltzTraP2 26.3.1", "known_error": "We have no test with 4f electrons in the core, and in our tests against HSE06 with spin–orbit coupling, r²SCAN's mean masses were 8% off for the electrons of 12 semiconductors and 13% off for the holes of nine, which were mostly too light."}, "notes": ["A carrier's mass is the harmonic mean over directions.", "The distance to the next band is the least at one k-point, among the states within 0.1 eV of the edge.", "Spin–orbit coupling on its heavy atoms can change the masses markedly.", "Real 4f levels, which are left out, can lie within the gap, and then take the place of a band edge.", "Coordinates of k are in the reciprocal axes of the conventional cell.", "The remaining notes are on the crystal's structure and ground state.", "Tb is calculated as trivalent, with its 4f electrons held in the core, so their moment and levels are left out. Its PAW file is pslibrary's, regenerated with an added f projector that was set by agreement with VASP.", "The gap in r²SCAN+rVV10 is typically 20 to 30% too narrow, by our tests.", "The ground state's values with spin–orbit coupling are our DFT code's without it, plus the changes that VASP finds in r²SCAN, since our DFT code can't add it with our PAW files that hold 4f electrons in the core."], "values": {"electron_mass_mₑ": 0.73, "electron_masses_by_direction_mₑ": {"along b": 0.33, "at 18° from [101]": 1.5, "at 9° from [10−1]": 2.7}, "electron_density_of_states_mass_mₑ": 1.3, "effective_density_of_conduction_states_at_300_K_per_cm3": 3.9e+19, "conduction_bottom_at": "zone-boundary point k = (0, 1, 0)", "distance_to_the_next_conduction_band_eV": 0.15, "hole_mass_mₑ": 0.44, "hole_masses_by_direction_mₑ": {"normal to the ab plane": 0.23, "along b": 0.7, "along a": 0.95}, "hole_density_of_states_mass_mₑ": 0.51, "effective_density_of_valence_states_at_300_K_per_cm3": 9.2e+18, "valence_top_at": "zone-boundary point k = (0, 0, 0.5)", "distance_to_the_next_valence_band_eV": 0.53}, "structure": {"cell": {"a": 6.983, "b": 12.061, "c": 8.063, "beta": 107.35}, "sites": [["Tl", "4g", 0, 0.1707, 0], ["Tb", "4h", 0, 0.3326, 0.5], ["Hf", "2c", 0, 0, 0.5], ["Se", "4i", 0.2446, 0, 0.2964], ["Se", "8j", 0.2287, 0.1565, 0.7029]], "relaxed_in": "r²SCAN+rVV10", "starting_structure": "a calculated one from the Alexandria database"}, "ground_state": {"method": "r²SCAN+rVV10", "program": "our DFT code", "energy_above_hull_meV_per_atom": 23, "magnetic_order_without_4f_moments": "none"}, "run_times": {"this_property": ["Our DFT code, r²SCAN+rVV10 single point with band energies, 6 runs (11 atoms, 30 k-points): from 12 s (bands at 94 k-points) to 48 s (bands at 255 k-points) on 16 vCPUs (Intel Xeon), summing to 2.9 min.", "BoltzTraP2, band interpolation and Boltzmann transport (11 atoms, 4 bands, 651 irreducible k-points): 26 s on 4 vCPUs (Intel Xeon).", "Together these used 47 vCPU-minutes."]}}